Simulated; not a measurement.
{"formula": "LiYSe2", "space_group": "R-3m", "property": "band gap under pressure", "method": {"name": "r²SCAN, from cells of slightly less and more volume with the shape and atoms relaxed, at 0 K", "program": "dft", "known_error": "In our tests of r²SCAN on nine mostly stiff crystals without moments, the gap's dE/d ln V was on average 1.0 eV from the measured one and its dE/dP 7 meV per GPa, though a soft crystal's error per GPa can be many times that."}, "notes": ["The remaining notes are on the crystal's structure and ground state.", "The gap in r²SCAN is typically 20 to 30% too narrow, by our tests."], "caution": "The crystal's structure or ground state is in some doubt; see the notes after the results.", "structure": {"cell": {"a": 4.063, "c": 19.479}, "sites": [["Li", "3a", 0, 0, 0], ["Y", "3b", 0, 0, 0.5], ["Se", "6c", 0, 0, 0.2506]], "relaxed_in": "r²SCAN", "starting_structure": "a calculated one from the Materials Project"}, "values": {"gap_slope_with_pressure_meV_per_GPa": -95.7, "gap_slope_with_log_volume_eV": 4.13, "least_direct_gap_slope_with_log_volume_eV": 1.98, "hydrostatic_bulk_modulus_GPa": 43.2}, "ground_state": {"method": "r²SCAN", "program": "dft", "energy_above_hull_meV_per_atom": 0, "band_gap_eV": 1.99, "magnetic_order": "none"}, "notes_on_the_results": {"notes": ["With 2% less and more volume (steps of 0.02 in ln V), and the shape and atoms relaxed, the pressure changes by +0.90 and −0.82 GPa, which is a bulk modulus of 43.2 GPa. Each 1% of volume changes a by 0.27% and c by 0.47%.", "The r²SCAN gap changes by −85 meV when squeezed and by +81 meV when stretched, so dE/d ln V is 4.13 eV and dE/dP is −95.7 meV per GPa.", "The least direct gap changes by −41 meV when squeezed and by +38 meV when stretched, so its dE/d ln V is 1.98 eV and its dE/dP is −45.8 meV per GPa.", "The remaining notes are on the crystal's structure and ground state.", "Learned potentials relaxed some other structures of this formula and put them higher, and DFT didn't calculate them, so one may still be lower."]}, "run_times": {"this_property": ["r²SCAN relaxation in a fixed cell, 5 runs (4 atoms, 500 k-points): from 7 s (1 step) to 13 s (3 steps) on 4 vCPUs (AMD EPYC), summing to 48 s.", "r²SCAN single point with band energies, 3 runs (4 atoms, 108 k-points, bands at 39 k-points): 5 to 6 s each on 4 vCPUs (AMD EPYC), summing to 16 s.", "Together these used 4.3 vCPU-minutes."]}}